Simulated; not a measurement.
{"formula": "Zr5Pt", "space_group": "P4/mmm", "property": "plasma frequency and Fermi velocity", "method": {"name": "r²SCAN", "program": "The DFT code and BoltzTraP2 26.3.1", "known_error": "In our tests on 28 metals, its plasma frequencies missed the measured ones by 13% in the median and were mostly too high, most of all in the magnets Fe and FeSn, at 1.7 and 2.6 times the measured."}, "notes": ["BoltzTraP2 interpolated the bands from 396 irreducible k-points. The sums over the Fermi surface are at 300 K, without spin–orbit coupling. The plasma frequency is Drude's, unscreened. All electrons are taken to have one mean free path λ, which isn't calculated. Correlations that make electrons heavier are left out."], "values": {"plasma_frequency_eV": 4.46, "rms_fermi_velocity_1e5_m_per_s": 3.87, "resistivity_times_mean_free_path_1e-16_ohm_m2": 10.3, "lowest_plasma_frequency_eV": 3.26, "highest_plasma_frequency_eV": 4.95, "resistivity_times_mean_free_path_along_best_axis_1e-16_ohm_m2": 8.41, "resistivity_times_mean_free_path_along_worst_axis_1e-16_ohm_m2": 18.5}, "structure": {"cell": {"a": 3.329, "c": 11.725}, "sites": [["Zr", "1a", 0, 0, 0], ["Zr", "2g", 0, 0, 0.359], ["Zr", "2h", 0.5, 0.5, 0.1832], ["Pt", "1d", 0.5, 0.5, 0.5]], "relaxed_in": "r²SCAN", "starting_structure": "a calculated one from the Alexandria database"}, "ground_state": {"method": "r²SCAN", "program": "dft", "energy_above_hull_meV_per_atom": 73, "magnetic_order": "none"}, "notes_on_the_results": {"notes": ["The plasma frequency is 4.95 eV in the ab plane and 3.26 along c, with a root mean square of 4.46. On their own k-mesh, these sums have 1.10 states per eV and atom at the Fermi level.", "The resistivity times λ is 8.41 × 10⁻¹⁶ Ω m² in the ab plane and 18.5 along c, with a harmonic mean of 10.3."]}, "run_times": {"this_property": ["r²SCAN single point with band energies, 2 runs (6 atoms, 324 k-points): 10 s (bands at 164 k-points) and 14 s (bands at 72 k-points) on 4 vCPUs (AMD EPYC).", "r²SCAN single point with band energies, 3 runs (6 atoms, 324 k-points): from 5 s to 9 s (both of those: bands at 320 k-points) on 16 vCPUs (AMD EPYC), summing to 22 s.", "BoltzTraP2, band interpolation and Boltzmann transport, 3 runs (6 atoms, 7 bands): from 4 s (72 irreducible k-points) to 5 s (396 irreducible k-points) on 4 vCPUs (Intel Xeon), summing to 13 s.", "Together these used 8.3 vCPU-minutes."]}}